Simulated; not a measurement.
{"formula": "CuSnBr3", "space_group": "C2/m", "property": "band gap", "method": {"name": "HSE06, without phonons or spin–orbit coupling, but for the values that name the coupling", "program": "dft", "known_error": "In our tests on 80 compounds of Cu or Ag, HSE06 missed the measured gap by 0.35 eV on average, and was usually too narrow."}, "notes": ["The change that spin–orbit coupling makes to the gap is from HSE06 made self-consistent with it.", "If this is a halide perovskite, its gap with the coupling is far too narrow: in our tests by 0.5 eV with germanium, and in static cubic cells by 1.1 to 2.1 with tin and 1.5 with lead.", "Coordinates of k are in the reciprocal axes of the conventional cell.", "The remaining notes are on the crystal's structure and ground state.", "r²SCAN binds monovalent Cu in halides too weakly against divalent Cu and the metal, by 0.3 to 0.5 eV for each Cu atom in our tests against measurement. So it makes the real CuCl, CuBr and CuI unstable, and halides with less Cu too stable."], "caution": "The crystal's structure or ground state is in some doubt; see the notes after the results.", "structure": {"cell": {"a": 13.066, "b": 4.148, "c": 10.509, "beta": 97.66}, "sites": [["Cu", "4i", 0.0252, 0, 0.3884], ["Sn", "4i", 0.3294, 0, 0.2002], ["Br", "4i", 0.1287, 0, 0.9708], ["Br", "4i", 0.158, 0, 0.577], ["Br", "4i", 0.4527, 0, 0.7337]], "relaxed_in": "r²SCAN+rVV10", "starting_structure": "a calculated one from the Alexandria database"}, "values": {"band_gap_eV": 2.57, "gap_type": "indirect", "valence_top_at": "zone-boundary point k = (0, 0, 0.5)", "conduction_bottom_at": "zone-boundary point k = (1, 0, 0)", "least_direct_gap_eV": 2.71, "least_direct_gap_at": "zone-boundary point k = (1, 0, −0.5)", "band_gap_with_spin_orbit_eV": 2.52, "least_direct_gap_with_spin_orbit_eV": 2.65}, "ground_state": {"method": "r²SCAN+rVV10", "program": "dft", "energy_above_hull_meV_per_atom": 47, "band_gap_eV": 1.56, "band_gap_with_spin_orbit_eV": 1.52, "magnetic_order": "none"}, "notes_on_the_results": {"notes": ["The remaining notes are on the crystal's structure and ground state.", "The crystal's relaxation moved far from the starting structure."]}, "run_times": {"this_property": ["HSE06 single point with band energies, 2 runs (10 atoms, bands at 2 k-points): 8 s (16 k-points) and 34 s (48 k-points) on 16 vCPUs.", "HSE06+SOC single point with band energies (10 atoms, 16 k-points, bands at 2 k-points): 46 s on 16 vCPUs (AMD EPYC).", "Together these used 23 vCPU-minutes."]}}